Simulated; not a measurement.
{"formula": "Zn2TeSe", "space_group": "P-4m2", "property": "relaxed structure and formation energy", "method": {"name": "r²SCAN+rVV10", "program": "dft", "known_error": "On compounds with a large volume per atom in our tests, it missed measured formation enthalpies by 0.06 eV per atom and volumes by 1.7% on average. Its competing phases and elements may have used one too. Put on one zero, their energies agreed within 0.13 meV per atom in nine of ten, but about one magnetic run in fifty ended in another state."}, "notes": ["A learned potential took the relaxation's first steps, and DFT finished it. No distortion of lower symmetry was looked for, except any that an order of spins or orbitals brings, so the crystal may be unstable against one.", "The values with spin–orbit coupling rest on a further run, with no atom moved. All the others leave it out.", "The hull is built from a list of measured and predicted phases of these elements, in the same method. Most of those were relaxed by a learned potential and then loosely by DFT, which in a few left the potential's cell as it was.", "The formation energy is relative to hcp Zn, trigonal Te and trigonal Se.", "The gap in r²SCAN+rVV10 is typically 20 to 30% too narrow, by our tests.", "With spin–orbit coupling a gap in r²SCAN+rVV10 is usually too narrow, so it needn't be nearer the real one than the gap without."], "values": {"formation_energy_eV_per_atom": -0.656, "energy_above_hull_meV_per_atom": 25, "cohesive_energy_eV_per_atom": 2.8, "band_gap_eV": 1.47, "gap_is_direct": true, "least_direct_gap_eV": 1.47, "density_g_per_cm3": 5.56, "volume_Å3_per_atom": 25.2, "magnetic_order": "none", "formation_energy_with_spin_orbit_eV_per_atom": -0.651, "band_gap_with_spin_orbit_eV": 1.24, "least_direct_gap_with_spin_orbit_eV": 1.24, "dimensions_of_bonding": 3, "is_polar": false, "nearest_neighbours_Å": {"Zn–Se": 2.48, "Zn–Te": 2.6}, "neighbours": {"Zn": "2 Se at 2.48 Å and 2 Te at 2.60 Å [ZnSe₂Te₂ tetrahedron, angles 106 to 114°]", "Te": "4 Zn at 2.60 Å", "Se": "4 Zn at 2.48 Å"}, "shortest_distances_of_other_pairs_Å": {"Zn–Zn": 3.99}, "lowest_mixture_of_other_formulas": [{"formula": "ZnSe", "space_group": "F-43m", "share_of_atoms": 0.5, "formation_energy_eV_per_atom": -0.828, "structure_is_from": "the Materials Project"}, {"formula": "ZnTe", "space_group": "F-43m", "share_of_atoms": 0.5, "formation_energy_eV_per_atom": -0.534, "structure_is_from": "the Materials Project"}], "energy_above_that_mixture_meV_per_atom": 25}, "measured": ["Measured on ZnSe0.5Te0.5 (alloy, F-43m): band gap 2.3 eV.", "Measured on ZnSe0.5Te0.5 (alloy, F-43m): band gap 2.12 eV."], "structure": {"cell": {"a": 4.152, "c": 5.847}, "sites": [["Zn", "2g", 0, 0.5, 0.2686], ["Te", "1a", 0, 0, 0], ["Se", "1c", 0.5, 0.5, 0.5]], "relaxed_in": "r²SCAN+rVV10", "before_relaxation": {"source": "an ordered model of a disordered alloy, made by putting other elements into a structure from the Materials Project or the Crystallography Open Database and relaxing it with the learned potential PET-OMat", "space_group": "P-4m2", "cell": {"a": 4.223, "c": 5.961}, "sites": [["Zn", "2g", 0, 0.5, 0.2677], ["Te", "1a", 0, 0, 0], ["Se", "1c", 0.5, 0.5, 0.5]]}}, "notes_on_the_results": {"notes": ["Through its 2 Te and 2 Se, Zn shares corners with 12 Zn (Zn–Se/Te–Zn 106 to 114°).", "Another structure of this formula, one from Alexandria in space group I-42d, lies 11 meV per atom below the crystal. That structure has a formation energy of −0.667 eV per atom and 25.1 Å³ per atom, and is listed with 8 atoms in its primitive cell. On its own mesh of k-points, that structure's gap is 1.8 eV in r²SCAN+rVV10.", "No moments survive from a start with parallel spins.", "The band gap is direct, at Γ."]}, "run_times": {"relaxation_and_ground_state": ["The learned potential PET-MAD, first guess at the structure, which DFT may not use (4 atoms): 10 s on 4 vCPUs (Intel Xeon).", "r²SCAN+rVV10 single point, 3 runs (4 atoms): from 7 s (64 k-points) to 9 s (392 k-points) on 4 vCPUs, summing to 24 s.", "r²SCAN+rVV10 relaxation (4 atoms, 96 k-points, 5 steps): 13 s on 4 vCPUs (Intel Xeon).", "r²SCAN+rVV10 single point with band energies, 2 runs (4 atoms, 96 k-points): 9 s (bands at 3 k-points) and 10 s (bands at 78 k-points) on 4 vCPUs.", "r²SCAN+rVV10+SOC single point with band energies (4 atoms, 64 k-points, bands at 9 k-points): 13 s on 4 vCPUs (Intel Xeon).", "r²SCAN+rVV10+SOC single point with band energies (4 atoms, 64 k-points, with a search for the band edges over many further k-points): 4 s on 16 vCPUs (AMD EPYC).", "Together these used 6.3 vCPU-minutes."]}}